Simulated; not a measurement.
{"formula": "MnNi4Sn", "space_group": "C2/m", "property": "magnetocrystalline anisotropy and orbital moments", "method": {"name": "r²SCAN with spin–orbit coupling, in the projected form, by second variation, summed by tetrahedra", "program": "dft", "known_error": "On 20 ferromagnetic metals in our tests, given their measured structures and orders, it had the measured easy direction for 16 and the anisotropy constant within a factor of two for 10, but another order can reverse its sign. r²SCAN has no unique form for spins that can tilt. On 60 random magnets with small cells, in the DFT code but with smearing, older PAW data and coarser k-meshes, the spin–orbit part in its multicollinear form, which we trust less, differed from the projected form's by a median of 21%, and had the other sign for 6. In the projected form, second variation came within 10% of self-consistent runs for 56 of the 58 of those that had both."}, "notes": ["The anisotropy is for 0 K, and includes the dipolar energy. We haven't tested the orbital moments against measurements.", "An element's sites are numbered as they come in the structure.", "The remaining notes are on the crystal's structure and ground state.", "r²SCAN can give a metal moments that are too large, or that the real one lacks, and can choose the wrong order."], "caution": "Some of these results are doubtful; see the notes after them.", "values": {"anisotropy_constant_MJ_per_m3": 0.26, "anisotropy_energy_meV_per_magnetic_atom": 0.12, "easy_axis": "b", "hard_axis": "[401]", "direction_is_clear_of_the_k_point_error": true, "orbital_moments_μB": {"spins along b": {"Mn": 0.018, "Ni1": 0.023, "Ni2": 0.034}, "spins along [0.11 0 1]": {"Mn": 0.019, "Ni1": 0.011, "Ni2": 0.026}}}, "structure": {"cell": {"a": 8.216, "b": 3.516, "c": 5.459, "beta": 108.52}, "sites": [["Mn", "2a", 0, 0, 0], ["Ni", "4i", 0.3293, 0, 0.151], ["Ni", "4i", 0.3334, 0, 0.6831], ["Sn", "2c", 0, 0, 0.5]], "relaxed_in": "r²SCAN", "starting_structure": "a calculated one from the Alexandria database"}, "ground_state": {"method": "r²SCAN", "program": "dft", "energy_above_hull_meV_per_atom": 96, "magnetic_order": "antiferromagnetic"}, "notes_on_the_results": {"notes": ["In the calculated order, spins are parallel out to 3.52 Å, and opposed in all of the Mn–Mn pairs at 4.47 Å and in none at 5.46 Å. The real crystal's pattern can be another.", "Spin–orbit coupling is added to the collinear state by second variation. In r²SCAN the spin moments within atomic spheres are Mn ±3.56, Ni1 ±0.25, Ni2 ±0.43 μB. The magnetic atoms are taken to be those of Mn.", "The easiest direction is b. Spins along [0.11 0 1] cost 0.123 meV per magnetic atom more, and along [401], the hardest, 0.435. The barrier between the first two is K = 0.264 MJ/m³, to within about 0.020 from the k-points and how they are summed.", "In meV per magnetic atom, the energy along [0.11 0 1] less that along b is made of +0.093 from spin–orbit coupling in second variation with smearing, −0.018 from removing the smearing and +0.049 from the dipolar fields between the atoms (without a sample's shape). Half the change in each element's spin–orbit energy is Mn −0.204, Ni +0.356, Sn −0.057. That splits what two elements cause together equally between them, and would add up to the first part if second order were exact.", "Orbital moments are means over a site's atoms, projected on orthogonalised (Löwdin) atomic orbitals, in second variation, and positive where parallel to the atom's spin.", "The elements' parts nearly cancel, so second variation may be far off a self-consistent result.", "The dipolar part is summed over the spin density of the run without spin–orbit coupling. It leaves out each atom's field on itself, taking an atom to be all the points that lie nearest to it. With touching spheres as the atoms, it would be +0.048 meV per magnetic atom, in place of +0.049.", "In its projected form, r²SCAN sees the spin density only along the direction that is being tested, so a tilt of the spins away from that direction has no exchange field.", "The finest k-mesh has 2,160 points. The directions' energies are summed on it by tetrahedra, which have no smearing but converge more slowly with the k-mesh. The density, the spin and orbital moments and the elements' shares have a Gaussian smearing of 0.1 eV. The PAW data and the cutoff, of 528 eV, are the defaults of the DFT code."]}, "run_times": {"this_property": ["r²SCAN single point (12 atoms, 270 k-points, spin-polarised): 14 s on 8 vCPUs (Intel Xeon).", "NumPy and SciPy, dipolar sum over the spin density: 3 s on 8 vCPUs (Intel Xeon).", "r²SCAN single point with force-theorem magnetic anisotropy, continued from the converged state (12 atoms, 270 k-points, 2,160-point k-mesh for the non-self-consistent bands, spin-polarised): 5.0 min on 8 vCPUs (Intel Xeon).", "Together these used 42 vCPU-minutes."]}}